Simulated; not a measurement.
{"material": "amorphous SiO₂/largely crystalline HfO₂ with an oxide layer of 50% Ba and 50% Yb", "family": "dipole layers between amorphous silica and largely crystalline hafnia", "design": {"dopant": "Ba", "codopant": "Yb", "share": 50}, "added_cations_1e14_per_cm2": {"Ba": 3.63, "Yb": 3.63}, "method": "Learned potentials made this structure. NEP89 quenched the two films, and PET-MAD relaxed them, and then, with every mass set to 25 u, melted the middle of the stack at 5000 K, held it at 3200 K for 4.5 ps, cooled it to 1400 K in 9 ps and then to 100 K, and relaxed it. r²SCAN in VASP at 420 eV (PAW, Γ point, dipole correction) then relaxed it for up to 12 steps, towards 0.12 eV/Å. Atoms tagged 0 stayed where the potentials put them, and those tagged 2 moved as one body. A threshold shift is the vacuum step of a blank, which is the same stack with a layer of HfO₂, less this stack's. The learned potential is poor for open 4f shells, so it melted Lu in place of Yb, and only the DFT relaxation tells the two apart. There Yb is trivalent, with its 4f electrons held in the core, so their levels are left out of the gap. Our DFT code has no PAW file of Eu, Gd or Yb with 4f in the core, so VASP calculated these cells. The undoped ones are our DFT code's.", "check_against_measurements": "This method missed its check: for six elements, differences between mean shifts were 0.32 V off, where 0.25 was allowed and predicting no change gives 0.44. That supports a large change's direction, and not its size. The other quantities are unchecked. No measured shift was compared for Ba. No measured shift was compared for Yb.", "limits": "There is no silicon channel, gate metal or fixed charge, and the layer was put at the interface by hand. The potentials have no explicit long-range electrostatics. PET-MAD's energies favour large dipoles more than r²SCAN's do, so it probably exaggerates differences between layers. The slab's free faces can set its gap. The melt's height is fixed by an assumed volume for each oxide, which the added thickness mostly repeats.", "note": "This is one small glass. Its step scatters from glass to glass by 0.6 to 1.2 V, depending on the layer, so only the mean of many is a prediction. A state's shares are of its weight inside VASP's PAW spheres, and another division would give other shares.", "zero_of_the_shifts": "The blank only adds HfO₂ to HfO₂, which should shift nothing, yet its vacuum step lies 0.26 ± 0.05 V from that of the stack with no layer, for an unknown cause. So the zero of these shifts is unsure by about that much, and those from the blank were mostly more negative than the measured ones.", "threshold_shift_of_all_cells_V": {"mean": -0.922, "standard_error": 0.08, "cells": 127, "mean_from_the_stack_with_no_layer": -0.654}, "r2SCAN": {"vacuum_step_hafnia_less_silica_eV": -0.913, "slab_gap_eV": 3.886, "highest_filled_state_shares": {"O": 0.97, "Si": 0.01, "Hf": 0.0, "Ba": 0.01, "Yb": 0.0}, "lowest_empty_state_shares": {"O": 0.15, "Si": 0.0, "Hf": 0.85, "Ba": 0.0, "Yb": 0.0}, "threshold_shift_V": -0.482, "largest_force_left_eV_per_angstrom": 0.194, "dopants": {"Ba": {"effective_coordination_number": 5.09, "oxygen_bond_angstrom": 2.731, "share_of_its_oxygens_on_Si": 0.74, "share_of_its_oxygens_on_Hf": 0.39}, "Yb": {"effective_coordination_number": 4.64, "oxygen_bond_angstrom": 2.166, "share_of_its_oxygens_on_Si": 0.6, "share_of_its_oxygens_on_Hf": 0.27}}, "Si_O_Si_bridges": 40, "oxygens_on_one_Si": 17, "O_O_bonds": 0}, "structure_from_the_learned_potentials": {"cell_angstrom": [10.5, 10.5, 29.0], "elements": "O O Si O Si O O O O O Si Si O O O O O O O Si O O Si O O O O O Si O O O O Si O Si O Si O O Si O O O Si O O O Si O Si Si Si Si Si O O O O O O O O O Si Si Si Si O Si O Si O O O Hf O O O O O O O Hf Hf O O O O O Hf Hf O O O O O O Hf Hf O O Hf O Hf O O Hf Hf O Hf Hf O O Hf O Hf O O Hf O O O O O O Hf O Hf O O Hf O O O Hf O Hf Hf O O Hf Hf O O Ba Yb Ba Ba Yb Yb O O O O O O O O Yb Ba O", "tags": "111011001000011111000100110010101011101010011011010000000011000001111111212212121112222111212211112111111221122112221222212122221122111211222112111111111111111111", "positions_angstrom": [[3.931, 8.171, 14.744], [0.032, 4.07, 9.489], [1.077, 0.57, 8.919], [2.556, 7.418, 8.497], [0.328, 9.841, 14.044], [1.37, 6.49, 15.521], [2.048, 0.667, 7.67], [3.734, 3.728, 5.736], [1.411, 9.649, 9.597], [0.396, 8.59, 7.452], [4.088, 7.032, 8.147], [5.14, 9.681, 6.617], [4.251, 5.845, 7.059], [5.177, 7.98, 12.312], [10.477, 4.472, 16.594], [9.525, 2.543, 14.712], [0.271, 7.312, 9.705], [0.261, 4.716, 13.941], [7.866, 5.01, 7.347], [4.957, 4.532, 6.421], [5.914, 10.472, 7.819], [7.984, 0.104, 9.368], [1.022, 4.642, 8.31], [4.654, 8.32, 7.357], [9.35, 10.208, 13.343], [6.397, 8.779, 9.959], [7.579, 8.41, 7.648], [7.849, 2.363, 8.087], [9.706, 3.539, 13.467], [9.134, 9.117, 5.575], [1.244, 0.676, 14.055], [1.551, 3.405, 7.398], [6.816, 4.294, 9.716], [1.189, 8.236, 8.8], [7.774, 8.433, 12.238], [0.339, 2.907, 10.667], [6.733, 6.33, 11.187], [7.139, 3.821, 8.167], [4.481, 4.592, 10.931], [9.204, 5.132, 5.204], [2.794, 4.917, 10.795], [6.347, 9.361, 5.542], [3.873, 10.435, 5.944], [2.368, 5.033, 9.205], [6.439, 7.974, 11.37], [7.524, 7.031, 5.461], [3.416, 10.092, 12.491], [10.136, 0.911, 8.25], [2.306, 0.413, 6.086], [1.253, 1.574, 10.197], [7.704, 5.474, 5.799], [7.001, 9.549, 8.642], [0.225, 5.644, 5.592], [2.143, 3.384, 5.856], [7.676, 8.526, 6.022], [5.615, 3.677, 7.638], [6.231, 4.824, 5.392], [2.024, 1.841, 5.353], [5.029, 6.532, 9.347], [9.225, 2.196, 10.355], [0.423, 7.21, 5.136], [0.58, 5.734, 7.186], [1.295, 9.807, 5.421], [1.266, 4.502, 5.027], [0.193, 8.676, 5.861], [5.734, 5.415, 10.268], [7.871, 9.57, 13.477], [8.818, 1.434, 9.002], [0.004, 2.752, 12.284], [0.099, 5.564, 15.347], [7.718, 8.724, 14.852], [6.203, 8.02, 18.147], [9.169, 6.896, 22.138], [5.649, 1.653, 18.504], [7.419, 9.649, 23.912], [5.672, 8.36, 23.532], [3.714, 6.407, 20.391], [2.173, 4.376, 21.948], [0.302, 8.752, 19.876], [3.923, 1.966, 23.97], [2.079, 6.519, 18.344], [5.928, 9.597, 18.088], [8.943, 4.619, 19.183], [9.175, 3.117, 23.536], [0.421, 0.532, 22.437], [5.677, 4.368, 21.951], [0.425, 1.966, 23.965], [9.036, 2.01, 18.282], [0.364, 1.318, 20.439], [7.481, 1.386, 16.338], [9.17, 8.361, 23.53], [9.05, 8.204, 16.348], [3.916, 9.65, 23.906], [7.42, 7.208, 23.958], [7.071, 7.32, 16.916], [0.978, 8.635, 13.167], [3.954, 1.139, 20.365], [9.452, 6.827, 17.904], [7.421, 5.777, 22.432], [8.705, 2.884, 16.462], [8.647, 9.466, 17.949], [6.656, 0.122, 13.339], [4.002, 0.206, 18.236], [7.807, 0.04, 20.169], [2.07, 7.787, 20.033], [3.918, 7.21, 23.958], [3.921, 4.406, 23.904], [2.136, 2.244, 19.956], [8.874, 8.841, 19.896], [0.416, 9.651, 23.902], [3.919, 5.779, 22.432], [7.601, 5.605, 18.174], [7.433, 2.647, 20.433], [7.425, 1.964, 23.973], [3.922, 0.532, 22.444], [0.423, 4.407, 23.899], [0.331, 5.445, 18.583], [5.675, 9.619, 21.953], [2.172, 6.899, 22.134], [5.675, 3.114, 23.538], [2.174, 1.646, 22.15], [0.76, 3.614, 19.344], [5.671, 6.892, 22.142], [4.027, 0.35, 16.276], [2.168, 9.622, 21.948], [9.173, 4.371, 21.948], [2.174, 3.118, 23.534], [5.674, 1.643, 22.157], [4.093, 5.383, 18.714], [7.182, 7.508, 19.408], [9.172, 1.647, 22.152], [7.422, 0.529, 22.445], [3.047, 9.087, 18.867], [8.304, 4.164, 12.984], [0.549, 6.183, 20.392], [2.17, 8.362, 23.527], [3.662, 3.647, 19.648], [5.498, 2.776, 20.15], [0.42, 5.781, 22.426], [7.426, 4.405, 23.906], [9.165, 9.622, 21.951], [7.409, 0.649, 18.202], [9.392, 2.778, 20.128], [0.421, 7.211, 23.954], [2.425, 1.481, 18.192], [6.789, 2.326, 12.061], [3.052, 8.044, 12.794], [10.138, 6.766, 11.888], [6.659, 6.265, 14.452], [3.105, 7.157, 16.407], [2.401, 1.377, 12.462], [7.531, 4.481, 16.535], [10.47, 9.296, 15.545], [3.745, 5.114, 16.734], [4.005, 1.926, 13.676], [4.834, 7.205, 17.989], [9.264, 6.483, 15.155], [6.004, 4.697, 19.061], [1.964, 3.589, 11.27], [4.636, 10.392, 14.263], [2.701, 2.666, 15.876], [2.496, 6.22, 11.683]]}, "structure_after_r2SCAN": {"cell_angstrom": [10.5, 10.5, 29.0], "elements": "O O Si O Si O O O O O Si Si O O O O O O O Si O O Si O O O O O Si O O O O Si O Si O Si O O Si O O O Si O O O Si O Si Si Si Si Si O O O O O O O O O Si Si Si Si O Si O Si O O O Hf O O O O O O O Hf Hf O O O O O Hf Hf O O O O O O Hf Hf O O Hf O Hf O O Hf Hf O Hf Hf O O Hf O Hf O O Hf O O O O O O Hf O Hf O O Hf O O O Hf O Hf Hf O O Hf Hf O O Ba Yb Ba Ba Yb Yb O O O O O O O O Yb Ba O", "tags": "111011001000011111000100110010101011101010011011010000000011000001111111212212121112222111212211112111111221122112221222212122221122111211222112111111111111111111", "positions_angstrom": [[3.845, 8.396, 14.638], [0.004, 4.104, 9.462], [1.051, 0.583, 8.904], [2.556, 7.418, 8.497], [0.207, 10.026, 13.9], [1.268, 6.776, 15.274], [2.048, 0.667, 7.67], [3.734, 3.728, 5.736], [1.386, 9.662, 9.585], [0.396, 8.59, 7.452], [4.088, 7.032, 8.147], [5.14, 9.681, 6.617], [4.251, 5.845, 7.059], [5.044, 7.964, 12.213], [10.304, 4.839, 16.458], [9.671, 2.716, 14.783], [0.275, 7.298, 9.69], [0.045, 4.97, 13.811], [7.866, 5.01, 7.347], [4.957, 4.532, 6.421], [5.914, 10.472, 7.819], [8.007, 0.075, 9.352], [1.022, 4.642, 8.31], [4.654, 8.32, 7.357], [9.225, 10.402, 13.21], [6.346, 8.789, 9.925], [7.579, 8.41, 7.648], [7.849, 2.363, 8.087], [9.596, 3.655, 13.472], [9.134, 9.117, 5.575], [1.171, 0.832, 13.885], [1.551, 3.405, 7.398], [6.812, 4.328, 9.71], [1.189, 8.236, 8.8], [7.634, 8.552, 12.237], [0.261, 2.949, 10.642], [6.732, 6.381, 11.188], [7.139, 3.821, 8.167], [4.472, 4.64, 10.939], [9.204, 5.132, 5.204], [2.766, 4.951, 10.799], [6.347, 9.361, 5.542], [3.873, 10.435, 5.944], [2.371, 5.036, 9.198], [6.353, 8.016, 11.345], [7.524, 7.031, 5.461], [3.403, 10.197, 12.4], [10.122, 0.923, 8.215], [2.306, 0.413, 6.086], [1.206, 1.614, 10.169], [7.704, 5.474, 5.799], [7.001, 9.549, 8.642], [0.225, 5.644, 5.592], [2.143, 3.384, 5.856], [7.676, 8.526, 6.022], [5.615, 3.677, 7.638], [6.231, 4.824, 5.392], [2.024, 1.841, 5.353], [5.042, 6.547, 9.332], [9.224, 2.198, 10.333], [0.423, 7.21, 5.136], [0.58, 5.734, 7.186], [1.295, 9.807, 5.421], [1.266, 4.502, 5.027], [0.193, 8.676, 5.861], [5.739, 5.452, 10.271], [7.739, 9.788, 13.373], [8.806, 1.425, 9.003], [-0.108, 2.972, 12.239], [-0.046, 5.89, 15.18], [7.532, 9.054, 14.802], [6.005, 8.315, 18.027], [8.929, 7.212, 21.936], [5.418, 1.918, 18.348], [7.179, 9.964, 23.71], [5.432, 8.676, 23.33], [3.48, 6.7, 20.205], [1.933, 4.692, 21.746], [0.094, 9.053, 19.692], [3.683, 2.282, 23.769], [1.843, 6.763, 18.178], [5.708, 9.889, 17.935], [8.711, 4.901, 19.01], [8.935, 3.433, 23.334], [0.18, 0.848, 22.236], [5.437, 4.684, 21.75], [0.185, 2.282, 23.763], [8.805, 2.313, 18.098], [0.131, 1.6, 20.25], [7.241, 1.743, 16.149], [8.93, 8.676, 23.329], [8.878, 8.492, 16.224], [3.676, 9.966, 23.704], [7.18, 7.524, 23.757], [6.887, 7.618, 16.8], [0.851, 8.818, 13.02], [3.694, 1.4, 20.178], [9.239, 7.132, 17.776], [7.181, 6.093, 22.23], [8.514, 3.186, 16.313], [8.432, 9.792, 17.775], [6.503, 0.297, 13.174], [3.762, 0.471, 18.085], [7.604, 0.387, 19.965], [1.836, 8.046, 19.841], [3.678, 7.526, 23.756], [3.681, 4.721, 23.702], [1.9, 2.531, 19.769], [8.679, 9.169, 19.712], [0.176, 9.967, 23.701], [3.679, 6.095, 22.23], [7.363, 5.892, 18.035], [7.196, 2.97, 20.245], [7.185, 2.28, 23.771], [3.681, 0.848, 22.242], [0.182, 4.723, 23.698], [0.083, 5.72, 18.43], [5.435, 9.934, 21.752], [1.932, 7.214, 21.932], [5.435, 3.43, 23.337], [1.934, 1.962, 21.948], [0.519, 3.898, 19.194], [5.43, 7.208, 21.94], [3.801, 0.574, 16.14], [1.928, 9.938, 21.746], [8.933, 4.687, 21.747], [1.934, 3.434, 23.332], [5.434, 1.959, 21.955], [3.865, 5.651, 18.536], [6.996, 7.827, 19.289], [8.932, 1.962, 21.95], [7.182, 0.845, 22.243], [2.802, 9.309, 18.589], [8.085, 4.122, 13.176], [0.32, 6.501, 20.215], [1.93, 8.678, 23.326], [3.429, 3.925, 19.472], [5.273, 3.074, 19.958], [0.18, 6.097, 22.224], [7.185, 4.72, 23.705], [8.925, 9.937, 21.75], [7.18, 0.947, 18.004], [9.154, 3.054, 19.949], [0.181, 7.527, 23.752], [2.212, 1.771, 18.01], [6.314, 2.592, 12.191], [2.927, 8.162, 12.71], [9.94, 6.918, 11.851], [6.391, 6.527, 14.434], [2.896, 7.514, 16.321], [2.37, 1.454, 12.302], [7.356, 4.805, 16.395], [10.348, 9.522, 15.42], [3.559, 5.459, 16.57], [3.953, 2.084, 13.516], [4.659, 7.465, 17.882], [9.125, 6.824, 14.997], [5.773, 4.961, 18.888], [1.968, 3.597, 11.251], [4.535, 10.536, 14.21], [2.349, 2.832, 15.657], [2.457, 6.254, 11.67]]}, "run_times": ["melt and quench of 2 cells with the learned potential PET-MAD, 64 runs (162 atoms): 2,030 to 5,521 s each on 4 vCPUs (AMD EPYC, Intel Xeon).", "r²SCAN relaxation in VASP, 128 runs (162 atoms): 865 to 6,816 s each on 16 vCPUs (AMD EPYC, Intel Xeon).", "HSE06 single point in VASP, 4 runs (162 atoms): 1,138 to 2,024 s each on 16 vCPUs (AMD EPYC, Intel Xeon)."]}